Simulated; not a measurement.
{"formula": "Sr3Ga3Ge2NbO14", "space_group": "P321", "property": "Bader charges", "method": {"name": "r²SCAN, with Bader's analysis of the density", "program": "our DFT code", "known_error": "In our tests on over 100 crystals, our DFT code's and VASP's mean charges of an element differed by 0.01 e in the median, and by about 0.3 e at most, in perchlorates, where our DFT code's match a calculation with all the electrons."}, "notes": ["A Bader charge is not an oxidation state: in a salt it's usually smaller, and in an alloy it also counts how the atoms share the space.", "Our own script averages the atoms' charges, and gives any maximum of the density on a bond between two like atoms of a non-metal or metalloid to those atoms.", "The remaining notes are on the crystal's structure and ground state.", "In a wide-gap oxide of Ti, V, Nb, Ta, Mo or W, the gap in r²SCAN is typically 0 to 15% below the measured edge of absorption, by our tests."], "structure": {"cell": {"a": 8.39, "c": 5.12}, "sites": [["Sr", "3e", 0.4247, 0, 0], ["Ga", "3f", 0.7519, 0, 0.5], ["Ge", "2d", "1/3", "2/3", 0.4686], ["Nb", "1a", 0, 0, 0], ["O", "2d", "1/3", "2/3", 0.8034], ["O", "6g", 0.0897, 0.2183, 0.7666], ["O", "6g", 0.1587, 0.6951, 0.3201]], "relaxed_in": "r²SCAN", "starting_structure": "a calculated one from the Materials Cloud three-dimensional crystals database, as copied in the data set Massive Atomic Diversity"}, "values": {"mean_charges_e": {"Sr": 1.68, "Ga": 1.97, "Ge": 2.41, "Nb": 2.91, "O": -1.33}, "mean_basin_volumes_Å3": {"Sr": 17.2, "Ga": 8.2, "Ge": 8.2, "Nb": 8.8, "O": 15.1}}, "ground_state": {"method": "r²SCAN", "program": "our DFT code", "energy_above_hull_meV_per_atom": 0, "magnetic_order": "none"}, "run_times": {"this_property": ["Our DFT code, r²SCAN single point with Bader charges (23 atoms, 180 k-points): 41 s on 4 vCPUs (AMD EPYC)."]}}